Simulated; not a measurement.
{"formula": "C4H16In2N2S7Sb2", "space_group": "C2/c", "property": "relaxed structure and formation energy", "method": {"name": "r²SCAN+rVV10", "program": "dft", "known_error": "On molecular and organic crystals with hydrogen in our tests, none with a Hubbard U, it put 14 formation energies 0.1 eV per atom below their measured enthalpies, and made volumes 5% too small, on average. Its competing phases and elements may have used any of our builds. Put on one zero, their energies agreed within 0.13 meV per atom in nine of ten, but about one magnetic run in fifty ended in another state."}, "notes": ["The values with spin–orbit coupling rest on a further run, with no atom moved. All the others leave it out.", "The hull is built from a list of measured and predicted phases of these elements, in the same method. Most of those were relaxed by a learned potential and then loosely by DFT, which in a few left the potential's cell as it was.", "The formation energy leaves out zero-point energy, which matters with so much hydrogen, and in our tests those of compounds rich in N–H bonds lay 0.06 to 0.19 eV per atom below their measured enthalpies.", "An organic compound can lie far above the hull and still keep, since its bonds change only over high barriers.", "The groups are judged by their atoms' distances, and leave out bonds to metals.", "A label such as H1 counts that element's sites, in the structure's order.", "Our list of phases has no other structure of this formula, so none was compared.", "The gap in r²SCAN+rVV10 is typically 20 to 30% too narrow, by our tests."], "structure": {"cell": {"a": 19.388, "b": 6.973, "c": 16.691, "beta": 123.79}, "sites": [["N", "8f", 0.1914, 0.0756, 0.3499], ["H", "8f", 0.1303, 0.0627, 0.3292], ["H", "8f", 0.1623, 0.1458, 0.212], ["H", "8f", 0.1662, 0.3447, 0.2823], ["H", "8f", 0.1809, 0.1812, 0.7787], ["H", "8f", 0.2223, 0.2053, 0.9044], ["H", "8f", 0.2254, 0.1282, 0.419], ["H", "8f", 0.2147, 0.3935, 0.132], ["H", "8f", 0.2602, 0.2328, 0.3104], ["In", "8f", 0.0451, 0.2685, 0.8933], ["Sb", "8f", 0.0353, 0.2333, 0.4514], ["C", "8f", 0.1952, 0.2102, 0.2836], ["C", "8f", 0.2223, 0.1189, 0.8501], ["S", "4e", 0, 0.9299, 0.25], ["S", "8f", 0.0795, 0.365, 0.6096], ["S", "8f", 0.124, 0.4325, 0.4222], ["S", "8f", 0.1349, 0.034, 0.0211]], "relaxed_in": "r²SCAN+rVV10", "before_relaxation": {"source": "a measured one from the Crystallography Open Database", "space_group": "C2/c", "cell": {"a": 19.812, "b": 6.961, "c": 16.818, "beta": 123.61}, "sites": [["N", "8f", 0.1922, 0.0732, 0.3518], ["H", "8f", 0.141, 0.0663, 0.3368], ["H", "8f", 0.1645, 0.1574, 0.223], ["H", "8f", 0.1702, 0.3288, 0.287], ["H", "8f", 0.1853, 0.1754, 0.7877], ["H", "8f", 0.2175, 0.2003, 0.8958], ["H", "8f", 0.2233, 0.1195, 0.4116], ["H", "8f", 0.2255, 0.3834, 0.1332], ["H", "8f", 0.2494, 0.2311, 0.3068], ["In", "8f", 0.0418, 0.2717, 0.8915], ["Sb", "8f", 0.0346, 0.2293, 0.4521], ["C", "8f", 0.1942, 0.2094, 0.2865], ["C", "8f", 0.2197, 0.1216, 0.8504], ["S", "4e", 0, 0.9216, 0.25], ["S", "8f", 0.079, 0.3598, 0.6084], ["S", "8f", 0.1191, 0.4302, 0.4215], ["S", "8f", 0.1305, 0.0387, 0.0174]]}}, "values": {"formation_energy_eV_per_atom": -0.333, "energy_above_hull_meV_per_atom": 47, "cohesive_energy_eV_per_atom": 3.67, "band_gap_eV": 3.06, "gap_is_direct": false, "least_direct_gap_eV": 3.12, "density_g_per_cm3": 2.8, "volume_Å3_per_atom": 14.21, "magnetic_order": "none", "formation_energy_with_spin_orbit_eV_per_atom": -0.332, "band_gap_with_spin_orbit_eV": 3.02, "least_direct_gap_with_spin_orbit_eV": 3.08, "covalent_groups_of_non_metals_per_formula_unit": {"C2H8N": 2}, "dimensions_of_bonding": 2, "is_polar": false, "nearest_neighbours_Å": {"N–H": 1.03, "H–C": 1.09, "H–S": 2.3, "In–S": 2.46, "Sb–S": 2.46}, "neighbours": {"N": "2 H at 1.03 and 1.04 Å (108° apart) and 2 C at 1.48 Å (C–N–C 113°)", "H1": "1 N at 1.04 Å, facing 1 S at 2.30 Å (N–H···S 156°)", "H2, H3, H4, H5, H7 and H8": "1 C at 1.09 Å", "H6": "1 N at 1.03 Å, facing 1 S at 2.67 Å (N–H···S 136°)", "In": "4 S (1 at 2.46, 1 at 2.47 and 2 at 2.48 Å) [InS₄ tetrahedron, angles 100 to 121°]", "Sb": "3 S at 2.46 Å [SbS₃ trigonal pyramid]", "C1 and C2": "3 H at 1.09 Å and 1 N at 1.48 Å", "S1": "2 H at 2.30 Å (bonded to other atoms) and 2 In at 2.46 Å (In–S–In 112°)", "S2, S3 and S4": "1 Sb at 2.46 Å and 1 In at 2.47 to 2.48 Å (Sb–S–In 95 to 97°)"}, "shortest_distances_of_other_pairs_Å": {"In–Sb": 3.64}, "lowest_mixture_of_other_formulas": [{"formula": "NH4SbS2", "space_group": "C2/c", "share_of_atoms": 0.485, "formation_energy_eV_per_atom": -0.381, "structure_is_from": "our own calculations"}, {"formula": "CH4", "space_group": "I-43m", "share_of_atoms": 0.303, "formation_energy_eV_per_atom": -0.258, "structure_is_from": "the Materials Project"}, {"formula": "In2S3", "space_group": "I4_1/amd", "share_of_atoms": 0.151, "formation_energy_eV_per_atom": -0.772, "structure_is_from": "the Materials Project"}, {"formula": "C", "share_of_atoms": 0.061}], "energy_above_that_mixture_meV_per_atom": 47}, "measured": ["Measured at an unlisted temperature: a = 19.812 Å, b = 6.961 Å, c = 16.818 Å and β = 123.61° (Wang et al., CrystEngComm, 2011; COD 7207063). The relaxed volume is 2.9% smaller. In the measured cell, the relaxed fractional coordinates put every atom but H within 0.10 Å of its measured place, and every H within 0.22 Å. A measured place of H is often rough, above all where it was found with X-rays, which hardly see H and put it too near the atom that it is bonded to.", "Measured: volume 14.63 Å³/atom (296 K, diffraction)."], "notes_on_the_results": {"notes": ["DFT reaches this structure both by itself and after a learned potential has taken the relaxation's first steps. No distortion of lower symmetry was looked for, except any that an order of spins or orbitals brings, so the crystal may be unstable against one.", "Through its 4 S, In shares corners with 1 In (In–S–In 112°) and 3 Sb. Through its 3 S, Sb shares corners with 3 In. That count leaves out N and C.", "The strongest bonds, judged by their lengths, form layers and separate C₂H₈N groups, and the shortest contact between those is H–S at 2.30 Å. Between atoms other than H it is N–S at 3.27 Å.", "The formation energy is relative to N₂ molecules, H₂ molecules, fcc In, rhombohedral Sb, graphite and orthorhombic S₈.", "The relaxed crystal is itself among the listed phases, one from the Materials Project, and the Materials Project or the COD lists a sample in its space group.", "No moments survive from a start with parallel spins.", "The band gap is indirect, from a point near k = (0.76, 0.21, 0.11) to the zone-boundary point k = (0.5, 0.5, 0). At their nearest, the two edges' k-points lie 0.29 Å⁻¹ apart. The least direct gap lies at a point near k = (0.75, 0.33, 0). Here k is in the reciprocal axes of the conventional cell."]}, "run_times": {"relaxation_and_ground_state": ["The learned potential PET-MAD, first guess at the structure, which DFT may not use (66 atoms): 28 s on 4 vCPUs (AMD EPYC).", "r²SCAN+rVV10 single point, 3 runs (66 atoms): from 10 s (12 k-points) to 20 s (15 k-points, spin-polarised) on 16 vCPUs (AMD EPYC), summing to 47 s.", "r²SCAN+rVV10 relaxation, 3 runs (66 atoms): from 21 s (48 k-points, 2 steps) to 34 s (15 k-points, 10 steps) on 16 vCPUs (AMD EPYC), summing to 87 s.", "r²SCAN+rVV10 single point with band energies, 3 runs (66 atoms, 15 k-points): from 16 s (bands at 15 k-points) to 37 s (bands at 70 k-points) on 16 vCPUs (AMD EPYC), summing to 85 s.", "r²SCAN+rVV10+SOC single point with band energies (66 atoms, 12 k-points, bands at 11 k-points): 34 s on 16 vCPUs (AMD EPYC).", "Together these used 69 vCPU-minutes."]}}